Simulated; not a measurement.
{"formula": "PtS2", "space_group": "P-3m1", "property": "core-level binding energy in X-ray photoemission", "of": {"line": "Pt 4f7/2"}, "method": {"name": "HSE06 without the valence electrons' spin–orbit coupling, with a core electron taken out of one atom in a supercell of 54 atoms, and the valence electrons relaxed (ΔSCF)", "program": "dft", "known_error": "In our tests without moments, this calculation in HSE06 put 15 measured lines of elements past Ti too low by 0.4 to 2.8 eV, so only differences between one element's crystals should be set against measurements."}, "notes": ["The hole leaves the supercell charged. The DFT code adds 0.14 eV for its periodic images, with the electrons' permittivity of 9.9 to 17.4 that it gives in r²SCAN.", "Counted from the valence band's top, an energy tells as much of that top as of the atom's charge, and a spectrum that is counted from the Fermi level would lie higher.", "The energies are the calculation's own, with no measured line to set their scale. In the supercell, the DFT code's search for a lower state of the electrons was off. Satellites, vibrations and surfaces are left out."], "caution": "The crystal's structure or ground state is in some doubt; see the notes after the results.", "values": {"binding_energy_from_the_valence_band_top_eV": 72.02, "counted_from": "the valence band's top"}, "structure": {"cell": {"a": 3.552, "c": 5.128}, "sites": [["Pt", "1a", 0, 0, 0], ["S", "2d", "1/3", "2/3", 0.2391]], "relaxed_in": "r²SCAN+rVV10", "starting_structure": "a calculated one from the Open Quantum Materials Database"}, "ground_state": {"method": "r²SCAN+rVV10", "program": "dft", "energy_above_hull_meV_per_atom": 0, "magnetic_order": "none"}, "notes_on_the_results": {"notes": ["The same calculation in plain r²SCAN gives 72.99 eV. Part of that difference is the core's own, and alike in all of the element's crystals.", "The remaining notes are on the crystal's structure and ground state.", "The crystal's relaxation began in space group C2/m with 3 atoms in the primitive cell, and ended within 0.03 Å of the higher symmetry of space group P-3m1.", "At its size, the gap in r²SCAN+rVV10 is typically 20 to 40% too narrow, by our tests, and can be under half the real one."]}, "run_times": {"this_property": ["HSE06 single point (3 atoms, 144 k-points): 6 s on 16 vCPUs (AMD EPYC).", "r²SCAN DFPT permittivity and Born charges with their ground state (3 atoms, 700 k-points, further k-points of its own for the field's response): 25 s on 4 vCPUs (AMD EPYC).", "pydefect, image-charge correction: 2 s on 4 vCPUs (AMD EPYC).", "HSE06 ΔSCF core-level binding energy from a ground state and a spin-polarised core-hole run (54 atoms, 2×2×2 k-mesh): 11 min on 32 vCPUs (AMD EPYC).", "r²SCAN+rVV10 single point (3 atoms, 144 k-points): 4 s on 4 vCPUs (AMD EPYC).", "r²SCAN single point (3 atoms, 144 k-points): 4 s on 4 vCPUs (AMD EPYC).", "r²SCAN ΔSCF core-level binding energy from a ground state and a spin-polarised core-hole run (54 atoms, 2×2×2 k-mesh): 46 s on 16 vCPUs (AMD EPYC).", "Together these used 6.3 vCPU-hours."]}}